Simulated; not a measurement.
{"formula": "V3Pd12Al", "space_group": "P4/mmm", "property": "altermagnetism and spin splitting", "method": {"name": "r²SCAN", "program": "dft", "known_error": "Its classing of a given order agreed with a second analysis for all 137 antiferromagnets in our tests, so it is as sure as the calculated order and structure."}, "notes": ["In the calculated order, spins are opposed in all of the V1–V1 pairs at 3.87 Å and in all of the V2–V2 pairs at 3.87 Å. An element's sites are numbered as they come in the structure. The real crystal's pattern can be another.", "The remaining notes are on the crystal's structure and ground state.", "r²SCAN can give a metal moments that are too large, or that the real one lacks, and can choose the wrong order."], "values": {"is_altermagnet": false, "largest_spin_moment_within_a_sphere_μB": 1.9}, "structure": {"cell": {"a": 3.872, "c": 15.552}, "sites": [["V", "1a", 0, 0, 0], ["V", "2g", 0, 0, 0.2519], ["Pd", "1c", 0.5, 0.5, 0], ["Pd", "1d", 0.5, 0.5, 0.5], ["Pd", "2h", 0.5, 0.5, 0.2504], ["Pd", "4i", 0, 0.5, 0.1257], ["Pd", "4i", 0, 0.5, 0.3746], ["Al", "1b", 0, 0, 0.5]], "relaxed_in": "r²SCAN", "starting_structure": "a calculated one from the Alexandria database"}, "ground_state": {"method": "r²SCAN", "program": "dft", "energy_above_hull_meV_per_atom": 4, "magnetic_order": "antiferromagnetic"}, "notes_on_the_results": {"notes": ["It isn't an altermagnet, since a translation takes one spin's atoms to the other's, which makes the two spins' bands the same at every k-point. None of the orders that were searched is one."]}}